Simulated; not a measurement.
{"formula": "Ra2VBr6", "space_group": "P2_1/c", "property": "refractive index and optical absorption", "method": {"name": "r²SCAN+U+rVV10 by independent particles, moved to HSE06's gap, without excitons, local fields, phonons or spin–orbit coupling", "program": "dft", "known_error": "We have no test on magnets, and in our tests on 54 other crystals with direct gaps over 1.2 eV, it missed the refractive index measured below the gap by 3% on average."}, "notes": ["In a magnet one shift for all transitions is crude, and those within an ion's own shell, which colour many such crystals, are missing.", "The onsets share the error of HSE06's gap. In our tests on 44 magnetic insulators of 3d metals, HSE06 missed the measured gap, mostly an edge of absorption, by 0.7 eV on average, and was usually too wide.", "Coordinates of k are in the reciprocal axes of the conventional cell.", "The remaining notes are on the crystal's structure and ground state.", "Nearly all the compounds of Ra from which the hull is built are copies of like elements' compounds, so a missing competing phase is likelier than usual.", "In our tests on five chlorides and bromides, the gap in r²SCAN with a U was up to 1.5 eV too narrow.", "r²SCAN+U+rVV10 can choose the wrong magnetic order, or give one to a crystal that really has none."], "caution": "Some of these results are doubtful; see the notes after them.", "values": {"refractive_index_at_long_wavelengths": 1.87, "electronic_permittivity": 3.48, "refractive_index_at_589_nm": 1.9, "refractive_index_at_589_nm_by_polarisation": {"at 22° from a": 1.89, "along b": 1.9, "at 55° from c": 1.91}, "birefringence_at_long_wavelengths": 0.016, "birefringence_at_589_nm": 0.017, "abbe_number": 36, "onset_of_direct_absorption_at_1_per_μm_eV": 5.1, "onset_above_band_gap_eV": 0.95, "onset_of_direct_absorption_at_10_per_μm_eV": 5.89, "direct_absorption_at_589_nm_per_μm": 0, "efficiency_of_an_ideal_solar_cell_0.5_μm_thick_by_direct_absorption_percent": 0.0}, "structure": {"cell": {"a": 7.05, "b": 8.118, "c": 12.434, "beta": 123.53}, "sites": [["Ra", "4e", 0.2827, 0.0924, 0.7446], ["V", "2a", 0, 0, 0], ["Br", "4e", 0.1787, 0.008, 0.2507], ["Br", "4e", 0.2139, 0.712, 0.0378], ["Br", "4e", 0.3489, 0.1763, 0.0375]], "relaxed_in": "r²SCAN+U+rVV10 (U = 1 eV on V)", "starting_structure": "a guess, made by putting other elements into another crystal's structure, with its cell estimated from like compounds, by learned potentials and a fit to DFT's volumes"}, "ground_state": {"method": "r²SCAN+U+rVV10", "program": "dft", "energy_above_hull_meV_per_atom": 7, "magnetic_order": "antiferromagnetic", "kind_of_order_is_decided_in_this_method": false}, "notes_on_the_results": {"notes": ["Every transition is moved up by 0.91 eV, which makes the least direct gap 4.20 eV, as in HSE06. The band gap in HSE06 is 4.15 eV, and without phonons nothing is absorbed between the two.", "The transition across r²SCAN+U+rVV10's least direct gap, at the zone-boundary point k = (0.5, 0.5, −0.5), is forbidden or nearly so: its Kane energy 2|p|²/m is under 0.01 eV. The first transition at that point whose mean Kane energy is 1 eV or more lies 2.90 eV higher.", "Direct absorption that is under 1 per μm, but can still matter in a thick piece, begins at the least direct gap of 4.20 eV.", "Some polarisation reaches 1 per μm at 4.28 eV, but from 4.42 to 5.05 eV none does, and only at 5.19 eV do they all. The first polarisation lies along b and the last along b, 0° apart. In between, the strongest absorption falls back to 0.00 per μm, at 4.59 eV.", "Up to 11 eV, the mean ε₂, smoothed by 0.1 eV, has a peak of 6.0 at 8.0 eV.", "A weaker band lies below the main absorption, and the onset at 1 per μm may be either's.", "The remaining notes are on the crystal's structure and ground state.", "The magnetic order is undecided, since the lowest states are too close to rank with confidence. The spins lie 7.1 Å or more apart and hardly couple, so they would be paramagnetic at all but the lowest temperatures.", "The gap depends on the order: in r²SCAN+U+rVV10 and on the same k-points, another state, with a net moment of 3.0 μB per formula unit, has a gap that is 0.13 eV narrower."]}, "run_times": {"this_property": ["HSE06 single point with band energies (18 atoms, 8 k-points, bands at 4 k-points, spin-polarised): 65 s on 32 vCPUs (Intel Xeon).", "r²SCAN+U+rVV10 single point with independent-particle optics, 2 runs (18 atoms, 72 k-points, spin-polarised): 2.2 min (1 k-point for the optics, 72 empty bands) and 62 min (132 empty bands, k·p interpolation between the k-points) on 16 vCPUs (Intel Xeon).", "Together these used 18 vCPU-hours."]}}